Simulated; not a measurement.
{"formula": "Cs3Nb2Cl9", "space_group": "P6_3/mmc", "property": "surface energy and band edges", "of": {"face": "(1 0 -1 0)", "termination": "half a plane of CsCl, with 2 Cl at 1.14 Å, CsNb at 2.15 Å, Cl at 2.25 Å, 2 Cl at 3.21 Å, Cl at 4.17 Å, CsNb at 4.27 Å, 2 Cl at 5.28 Å and CsCl at 6.39 Å beneath it as cut"}, "method": {"name": "r²SCAN+rVV10 on a slab, with HSE06 for the band edges that are marked so", "program": "dft", "known_error": "Magnets with a gap are untested, and on ten faces of other crystals ionisation energies were on average 0.8 eV too low in r²SCAN and 0.4 eV off in HSE06, and up to 1.7 and 1.1 too low."}, "notes": ["The slab was started in the crystal's magnetic order, and no other was tried at the face.", "The moments are sizes, for each element's outermost atoms, however deep those lie. Each is within a sphere whose radius is about 0.4 of its atom's shortest bond, so a change in that bond at the face changes the value by that alone.", "The cut leaves half of one plane on each side, and a face that ends in a whole plane can have very different values.", "The cut breaks 15.7 Cs–Cl (3.49 to 3.69 Å) bonds per nm², for the two new faces together.", "The slab's atoms weren't shaken in DFT, so any distortion that orders the orbitals at the face may have been missed. In our tests with a U on six faces whose ions have a choice of orbitals, shaking lowered two surface energies, by 12 and 23%.", "The slab is bare and stoichiometric. A learned potential (PET-OMat) chose its cut and starting positions, from which r²SCAN+rVV10 relaxed it, with its middle held. A reconstruction may have been missed.", "The remaining notes are on the crystal's structure and ground state.", "Without a U, the gap in r²SCAN+rVV10 of a compound with moments on an open d shell can be several times too narrow.", "r²SCAN+rVV10 can choose the wrong magnetic order, or give one to a crystal that really has none."], "structure": {"cell": {"a": 7.352, "c": 17.286}, "sites": [["Cs", "2b", 0, 0, 0.25], ["Cs", "4f", "1/3", "2/3", 0.0753], ["Nb", "4f", "1/3", "2/3", 0.6736], ["Cl", "6h", 0.4959, 0.9918, 0.25], ["Cl", "12k", 0.1747, 0.3494, 0.5943]], "relaxed_in": "r²SCAN+rVV10", "starting_structure": "a calculated one from the Materials Cloud three-dimensional crystals database, as copied in the data set Massive Atomic Diversity", "slab": {"atoms": 112, "thickness_A": 25.5, "surface_cell": {"a": 7.35, "b": 17.29, "gamma": 90.0}}}, "values": {"surface_energy_J_per_m2": 0.18, "ionisation_energy_eV": 4.19, "electron_affinity_eV": 3.4, "ionisation_energy_hse06_eV": 4.51, "electron_affinity_hse06_eV": 3.22, "gap_at_face_eV": 0.79, "tensile_surface_stress_averaged_over_directions_N_per_m": 0.0, "outer_atoms_move_out_from_slab_middle_A": {"Cl": -0.01, "Cs": -0.09}, "moment_within_spheres_of_topmost_atoms_μB": {"Nb": 0.55}, "their_moment_within_spheres_in_the_crystal_μB": {"Nb": 0.55}}, "ground_state": {"method": "r²SCAN+rVV10", "program": "dft", "energy_above_hull_meV_per_atom": 0, "magnetic_order": "antiferromagnetic"}, "run_times": {"this_property": ["The learned potential PET-OMat, first guess at the structure, which DFT may not use (56 atoms): 11 s on 4 vCPUs (AMD EPYC).", "The learned potential PET-OMat, screening and relaxations of candidate slabs, 5 runs: from 13 s (at most 96 atoms) to 11 min (at most 200 atoms, 7 faces) on 16 vCPUs (AMD EPYC), summing to 18 min.", "r²SCAN+rVV10 relaxation in a fixed cell, 5 runs (spin-polarised, cell with vacuum): from 61 s (56 atoms, 6 k-points, 5 steps) to 3.4 min (112 atoms, 4 k-points, 5 steps) on 16 vCPUs (AMD EPYC), summing to 10 min.", "r²SCAN+rVV10 relaxation in a fixed cell (168 atoms, 4 k-points, spin-polarised, cell with vacuum, 6 steps): 4.5 min on 32 vCPUs (AMD EPYC).", "r²SCAN+rVV10 single point, 12 runs (spin-polarised): from 25 s (56 atoms, 6 k-points, cell with vacuum) to 7.0 min (168 atoms, 4 k-points, cell with vacuum) on 16 vCPUs (AMD EPYC), summing to 23 min.", "r²SCAN+rVV10 single point with band energies, 5 runs (spin-polarised): from 18 s (56 atoms, 6 k-points, bands at 1 k-point) to 13 min (168 atoms, 4 k-points, bands at 10 k-points, cell with vacuum) on 16 vCPUs (AMD EPYC), summing to 25 min.", "HSE06 single point with band energies (56 atoms, 4 k-points, bands at 3 k-points, spin-polarised): 77 s on 32 vCPUs (AMD EPYC).", "HSE06 single point (56 atoms, 3 k-points, spin-polarised, cell with vacuum): 11 min on 32 vCPUs (AMD EPYC).", "HSE06 single point (56 atoms, 6 k-points, spin-polarised, cell with vacuum): 28 min on 16 vCPUs (AMD EPYC).", "HSE06 single point, out of memory (112 atoms, 2 k-points, spin-polarised, cell with vacuum): 16 s on 16 vCPUs (AMD EPYC).", "Together these used 37 vCPU-hours.", "These runs were for 3 cuts of its faces together."]}}